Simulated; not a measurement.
{"formula": "C8H12Ag2N4O6S", "space_group": "C2/c", "property": "orbital make-up of the electronic states", "method": {"name": "r²SCAN+rVV10, with Löwdin's projections of the states", "program": "our DFT code", "known_error": "In our tests on 61 crystals, our DFT code and VASP agreed within 0.05 eV on a centre and 1 point on a share nine times in ten, but another choice of orbitals often changes a share by 10 to 60% of itself, and typically moves a centre by 0.1 eV, or by 0.3 for an early metal's d and 0.7 for a metal's p."}, "notes": ["Our DFT code projects the states on free atoms' orbitals, made orthogonal by Löwdin's method, and our own script averages over energy, so counts and shares are approximate.", "A shell's centre is the mean energy of the middle 80% of its filled states, over all its element's atoms, and its marks are the means around their 10% and 90% points. Its count includes its share of the bonds, so a formally empty shell has one too.", "What a shell has below the lowest energy that is counted, as in the 2s bands of N, O and F, is left out, so its count can be short.", "Energies are from the valence-band top, and states are counted down to −12 eV. A shell may have gaps between its marks, so its centre is a mean and needn't be a level. Weight in a distant band can pull a mark far out, and the centre too.", "The shares of the highest filled and the lowest empty state are means over any states that are degenerate with them. Those within 0.3 eV can differ, since a flatter band nearby can outweigh that state.", "The rest of the states lies in shells that aren't named, such as most elements' outer s, or in no orbital, as between the atoms. Most metals' empty p shells aren't projected on, so their neighbours' counts and shares take in part of that weight.", "The remaining notes are on the crystal's structure and ground state.", "r²SCAN+rVV10 puts Cu's and Ag's filled d levels too high, so such a compound's gap is typically 0.6 to 1.1 eV too narrow, and can close."], "values": {"filled_shells": {"Ag 4d": {"electrons_per_atom": 9.8, "centre_eV": -2.29, "lower_mark_eV": -3.9, "upper_mark_eV": -0.9}, "C 2p": {"electrons_per_atom": 2.4, "centre_eV": -5.91, "lower_mark_eV": -9.1, "upper_mark_eV": -2.3}, "O 2p": {"electrons_per_atom": 5.0, "centre_eV": -3.61, "lower_mark_eV": -7.6, "upper_mark_eV": -1.0}, "N 2p": {"electrons_per_atom": 3.2, "centre_eV": -5.43, "lower_mark_eV": -9.0, "upper_mark_eV": -2.3}, "H 1s": {"electrons_per_atom": 0.5, "centre_eV": -6.92, "lower_mark_eV": -9.1, "upper_mark_eV": -4.4}, "S 3p": {"electrons_per_atom": 1.2, "centre_eV": -6.6, "lower_mark_eV": -7.7, "upper_mark_eV": -4.5}}, "shares_within_0.3_eV_of_the_valence_band_top_percent": {"Ag 4d": 51, "N 2p": 18, "O 2p": 10, "C 2p": 4, "H 1s": 2, "the rest": 15}, "shares_within_0.3_eV_of_the_conduction_band_bottom_percent": {"N 2p": 52, "C 2p": 39, "Ag 4d": 1, "O 2p": 1, "the rest": 6}, "shares_of_the_highest_filled_state_percent": {"Ag 4d": 48, "N 2p": 20, "O 2p": 9, "C 2p": 6, "H 1s": 3, "the rest": 15}, "shares_of_the_lowest_empty_state_percent": {"N 2p": 52, "C 2p": 40, "O 2p": 1, "the rest": 6}}, "structure": {"cell": {"a": 11.177, "b": 8.682, "c": 13.687, "beta": 105.69}, "sites": [["Ag", "8f", 0.0829, 0.1418, 0.4987], ["C", "8f", 0.1026, 0.319, 0.9129], ["C", "8f", 0.113, 0.395, 0.0753], ["C", "8f", 0.201, 0.4155, 0.912], ["C", "8f", 0.2106, 0.4926, 0.0741], ["O", "8f", 0.0597, 0.0657, 0.1872], ["O", "8f", 0.0952, 0.2624, 0.3188], ["O", "8f", 0.1719, 0.7837, 0.2144], ["N", "8f", 0.0595, 0.3078, 0.9948], ["N", "8f", 0.2446, 0.0015, 0.507], ["H", "8f", 0.0589, 0.2493, 0.8475], ["H", "8f", 0.0768, 0.3866, 0.141], ["H", "8f", 0.1396, 0.1113, 0.7119], ["H", "8f", 0.2381, 0.4197, 0.8468], ["H", "8f", 0.2561, 0.2092, 0.7066], ["H", "8f", 0.2542, 0.4364, 0.6389], ["S", "4e", 0, 0.1635, 0.25]], "relaxed_in": "r²SCAN+rVV10", "starting_structure": "a measured one from the Crystallography Open Database"}, "ground_state": {"method": "r²SCAN+rVV10", "program": "our DFT code", "energy_above_hull_meV_per_atom": 245, "magnetic_order": "none"}, "notes_on_the_results": {"notes": ["The remaining notes are on the crystal's structure and ground state.", "Its volume ends 5% smaller than in the measured structure from which it began. The calculation leaves out thermal and zero-point expansion."]}, "run_times": {"this_property": ["Our DFT code, r²SCAN+rVV10 single point with density of states (66 atoms, 48 k-points, 320-point k-mesh for the density of states): 2.1 min on 16 vCPUs (AMD EPYC)."]}}